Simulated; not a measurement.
{"formula": "CsZnScTe2Se", "space_group": "Cmcm", "property": "Bader charges", "method": {"name": "r²SCAN+rVV10, with Bader's analysis of the density", "program": "our DFT code", "known_error": "In our tests on over 100 crystals, our DFT code's and VASP's mean charges of an element differed by 0.01 e in the median, and by about 0.3 e at most, in perchlorates, where our DFT code's match a calculation with all the electrons."}, "notes": ["A Bader charge is not an oxidation state: in a salt it's usually smaller, and in an alloy it also counts how the atoms share the space.", "Our own script averages the atoms' charges, and gives any maximum of the density on a bond between two like atoms of a non-metal or metalloid to those atoms.", "The values leave out spin–orbit coupling.", "The remaining notes are on the crystal's structure and ground state.", "The gap in r²SCAN+rVV10 is typically 20 to 30% too narrow, by our tests.", "With spin–orbit coupling a gap in r²SCAN+rVV10 is usually too narrow, so it needn't be nearer the real one than the gap without."], "structure": {"cell": {"a": 4.155, "b": 16.461, "c": 10.866}, "sites": [["Cs", "4c", 0, 0.2646, 0.25], ["Zn", "4c", 0, 0.5379, 0.25], ["Sc", "4a", 0, 0, 0], ["Te", "8f", 0, 0.3785, 0.5465], ["Se", "4c", 0, 0.952, 0.25]], "relaxed_in": "r²SCAN+rVV10", "starting_structure": "a calculated one from the Open Quantum Materials Database"}, "values": {"mean_charges_e": {"Cs": 0.78, "Zn": 0.64, "Sc": 1.75, "Te": -1.03, "Se": -1.1}, "mean_basin_volumes_Å3": {"Cs": 37.0, "Zn": 14.9, "Sc": 11.6, "Te": 44.7, "Se": 33.0}}, "ground_state": {"method": "r²SCAN+rVV10", "program": "our DFT code", "energy_above_hull_meV_per_atom": 16, "magnetic_order": "none"}, "run_times": {"this_property": ["Our DFT code, r²SCAN+rVV10 single point with Bader charges (12 atoms, 120 k-points): 71 s on 4 vCPUs (Intel Xeon)."]}}